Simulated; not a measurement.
{"series": "A free film of a compound in the phase monoclinic (P2₁/c) with (100) faces, 6 layers of cations thick, at its crystal's own lattice, with 2 × (NH3 taken up) on each face of the cell", "what_changes": "the compound", "about": "These values are gathered from the members' own records, and the series may have further members that aren't given here. A pair of members is compared in the methods that have both. The methods disagree on it if two put it in opposite orders, each by more than any stated margin, and it's otherwise too close to tell if one is within that margin. Signs are counted likewise. A percentage is null where the mean size is within the margin. Agreement between methods doesn't show that they're right.", "quantities": [{"quantity": "the mean surface energy of its two faces, against free NH3 at 0 K, in J/m²", "methods_and_checks": ["Single points, in VASP unless another code is named, on r²SCAN+rVV10 structures that the learned potential PET-MAD searched, at 0 K with static nuclei. One-shot HSE06 is HSE06's energy and levels on r²SCAN+rVV10's orbitals, without self-consistency. r²SCAN+rVV10's adsorption energies of water, with no vibrations, against 10 heats measured on oxides' powders: 39% off on average (our mark is 25%), and 10 are too large in size; the changes between them are 59% off (mark 50%), and 26 of 33 go the right way. This missed our marks. r²SCAN+rVV10's adsorption energies of water and ammonia, with no vibrations, against 6 from thermal desorption off single faces of TiO2 and MgO: 24% off on average (our mark is 25%), and 5 are too large in size; the changes between them are 40% off (mark 50%), and 6 of 6 go the right way. This met our marks. r²SCAN+rVV10's surface energies with water, against 7 measured on powders: 62% off on average (our mark is 25%), and 0 are too large in size; the changes between them are 92% off (mark 50%), and 13 of 17 go the right way. This missed our marks. A search with twice the effort, from another seed, found a lower form, by over 0.02 J/m², in 3 of 34 films with an ending or moved ions that keep their phase. The largest gain was 0.09 J/m², or 8% of their mean surface energy. The records give the forms so found, but a film with no such start may have missed as much."], "members": [{"member": "HfO2", "note": "The first empty level of the film lies so near the vacuum's that it may be a state of the vacuum.", "r²SCAN+rVV10": 0.522, "r²SCAN": 0.52, "PBEsol": 0.369, "LDA": 0.091, "one-shot HSE06": 0.63, "HSE06": 0.623}, {"member": "ZrO2", "note": "The first empty level of the film lies so near the vacuum's that it may be a state of the vacuum.", "r²SCAN+rVV10": 0.459, "r²SCAN": 0.46, "PBEsol": 0.33, "LDA": 0.074, "one-shot HSE06": 0.577, "HSE06": 0.571}, {"member": "Hf0.5Zr0.5O2", "note": "The first empty level of the film lies so near the vacuum's that it may be a state of the vacuum.", "r²SCAN+rVV10": 0.488, "r²SCAN": 0.487, "PBEsol": 0.348, "LDA": 0.08, "one-shot HSE06": 0.602, "HSE06": 0.596}], "agreement": {"margin": 0.02, "all methods": {"on_each_member's_sign": {"agree": 3, "disagree": 0}, "on_each_pair's_order": {"agree": 0, "disagree": 0, "too_close_to_tell": 3}}, "r²SCAN against r²SCAN+rVV10": {"on_each_member's_sign": {"agree": 3, "disagree": 0}, "on_each_pair's_order": {"agree": 3, "disagree": 0}, "mean_difference": -0.000667, "mean_absolute_difference_as_percent_of_the_mean_size": 0.3, "mean_absolute_difference_in_changes_between_members_as_percent_of_their_mean_size": 4.8}, "PBEsol against r²SCAN+rVV10": {"on_each_member's_sign": {"agree": 3, "disagree": 0}, "on_each_pair's_order": {"agree": 2, "disagree": 0, "too_close_to_tell": 1}, "mean_difference": -0.141, "mean_absolute_difference_as_percent_of_the_mean_size": 28.7, "mean_absolute_difference_in_changes_between_members_as_percent_of_their_mean_size": 38.1}, "LDA against r²SCAN+rVV10": {"on_each_member's_sign": {"agree": 3, "disagree": 0}, "on_each_pair's_order": {"agree": 0, "disagree": 0, "too_close_to_tell": 3}, "mean_difference": -0.408, "mean_absolute_difference_as_percent_of_the_mean_size": 83.3, "mean_absolute_difference_in_changes_between_members_as_percent_of_their_mean_size": 73.0}, "one-shot HSE06 against r²SCAN+rVV10": {"on_each_member's_sign": {"agree": 3, "disagree": 0}, "on_each_pair's_order": {"agree": 3, "disagree": 0}, "mean_difference": 0.113, "mean_absolute_difference_as_percent_of_the_mean_size": 23.1, "mean_absolute_difference_in_changes_between_members_as_percent_of_their_mean_size": 15.9}, "HSE06 against r²SCAN+rVV10": {"on_each_member's_sign": {"agree": 3, "disagree": 0}, "on_each_pair's_order": {"agree": 3, "disagree": 0}, "mean_difference": 0.107, "mean_absolute_difference_as_percent_of_the_mean_size": 21.9, "mean_absolute_difference_in_changes_between_members_as_percent_of_their_mean_size": 17.5}}}, {"quantity": "the film's energy over the compound's usual crystal, against free NH3 at 0 K, in meV per cation", "methods_and_checks": ["Single points, in VASP unless another code is named, on r²SCAN+rVV10 structures that the learned potential PET-MAD searched, at 0 K with static nuclei. One-shot HSE06 is HSE06's energy and levels on r²SCAN+rVV10's orbitals, without self-consistency. r²SCAN+rVV10's adsorption energies of water, with no vibrations, against 10 heats measured on oxides' powders: 39% off on average (our mark is 25%), and 10 are too large in size; the changes between them are 59% off (mark 50%), and 26 of 33 go the right way. This missed our marks. r²SCAN+rVV10's adsorption energies of water and ammonia, with no vibrations, against 6 from thermal desorption off single faces of TiO2 and MgO: 24% off on average (our mark is 25%), and 5 are too large in size; the changes between them are 40% off (mark 50%), and 6 of 6 go the right way. This met our marks. r²SCAN+rVV10's surface energies with water, against 7 measured on powders: 62% off on average (our mark is 25%), and 0 are too large in size; the changes between them are 92% off (mark 50%), and 13 of 17 go the right way. This missed our marks. A search with twice the effort, from another seed, found a lower form, by over 0.02 J/m², in 3 of 34 films with an ending or moved ions that keep their phase. The largest gain was 0.09 J/m², or 8% of their mean surface energy. The records give the forms so found, but a film with no such start may have missed as much."], "members": [{"member": "HfO2", "note": "The first empty level of the film lies so near the vacuum's that it may be a state of the vacuum.", "r²SCAN+rVV10": 147.7, "r²SCAN": 147.1, "PBEsol": 104.3, "LDA": 25.6, "one-shot HSE06": 178.3, "HSE06": 176.2}, {"member": "ZrO2", "note": "The first empty level of the film lies so near the vacuum's that it may be a state of the vacuum.", "r²SCAN+rVV10": 132.4, "r²SCAN": 132.4, "PBEsol": 95.0, "LDA": 21.3, "one-shot HSE06": 166.3, "HSE06": 164.6}, {"member": "Hf0.5Zr0.5O2", "note": "The first empty level of the film lies so near the vacuum's that it may be a state of the vacuum.", "r²SCAN+rVV10": 139.2, "r²SCAN": 139.1, "PBEsol": 99.2, "LDA": 22.8, "one-shot HSE06": 171.9, "HSE06": 170.1}], "agreement": {"margin": 3.0, "all methods": {"on_each_member's_sign": {"agree": 3, "disagree": 0}, "on_each_pair's_order": {"agree": 1, "disagree": 0, "too_close_to_tell": 2}}, "r²SCAN against r²SCAN+rVV10": {"on_each_member's_sign": {"agree": 3, "disagree": 0}, "on_each_pair's_order": {"agree": 3, "disagree": 0}, "mean_difference": -0.233, "mean_absolute_difference_as_percent_of_the_mean_size": 0.2, "mean_absolute_difference_in_changes_between_members_as_percent_of_their_mean_size": 3.9}, "PBEsol against r²SCAN+rVV10": {"on_each_member's_sign": {"agree": 3, "disagree": 0}, "on_each_pair's_order": {"agree": 3, "disagree": 0}, "mean_difference": -40.3, "mean_absolute_difference_as_percent_of_the_mean_size": 28.8, "mean_absolute_difference_in_changes_between_members_as_percent_of_their_mean_size": 39.2}, "LDA against r²SCAN+rVV10": {"on_each_member's_sign": {"agree": 3, "disagree": 0}, "on_each_pair's_order": {"agree": 1, "disagree": 0, "too_close_to_tell": 2}, "mean_difference": -117.0, "mean_absolute_difference_as_percent_of_the_mean_size": 83.4, "mean_absolute_difference_in_changes_between_members_as_percent_of_their_mean_size": 71.9}, "one-shot HSE06 against r²SCAN+rVV10": {"on_each_member's_sign": {"agree": 3, "disagree": 0}, "on_each_pair's_order": {"agree": 3, "disagree": 0}, "mean_difference": 32.4, "mean_absolute_difference_as_percent_of_the_mean_size": 23.2, "mean_absolute_difference_in_changes_between_members_as_percent_of_their_mean_size": 21.6}, "HSE06 against r²SCAN+rVV10": {"on_each_member's_sign": {"agree": 3, "disagree": 0}, "on_each_pair's_order": {"agree": 3, "disagree": 0}, "mean_difference": 30.5, "mean_absolute_difference_as_percent_of_the_mean_size": 21.8, "mean_absolute_difference_in_changes_between_members_as_percent_of_their_mean_size": 24.2}}}, {"quantity": "the film's gap, in eV", "methods_and_checks": ["Single points, in VASP unless another code is named, on r²SCAN+rVV10 structures that the learned potential PET-MAD searched, at 0 K with static nuclei. One-shot HSE06 is HSE06's energy and levels on r²SCAN+rVV10's orbitals, without self-consistency. The crystals' ionisation energies in HSE06, one-shot or self-consistent, against 9 from photoemission on oxides and GaN: 7% off on average (our mark is 10%), and 3 are too large in size; the changes between them are 71% off (mark 50%), and 24 of 27 go the right way. This missed our marks. A search with twice the effort, from another seed, found a lower form, by over 0.02 J/m², in 3 of 34 films with an ending or moved ions that keep their phase. The largest gain was 0.09 J/m², or 8% of their mean surface energy. The records give the forms so found, but a film with no such start may have missed as much. With hydrogen on the faces, the levels depend on which of several nearly tied arrangements is lowest. In 33 of our first 94 watered films with several forms, those within 0.1 eV of each other differed by over 0.5 eV in the vacuum's step, and by up to 1.9 eV, or 30% of an ionisation energy. One-shot gaps are wider than self-consistent ones by 10% in TiO2, 32% in CeO2, and within 5% of them in our other compounds that had both."], "members": [{"member": "HfO2", "note": "The first empty level of the film lies so near the vacuum's that it may be a state of the vacuum.", "r²SCAN+rVV10": 4.05, "one-shot HSE06": 4.68, "HSE06": 4.58}, {"member": "ZrO2", "note": "The first empty level of the film lies so near the vacuum's that it may be a state of the vacuum.", "r²SCAN+rVV10": 4.09, "one-shot HSE06": 4.72, "HSE06": 4.62}, {"member": "Hf0.5Zr0.5O2", "note": "The first empty level of the film lies so near the vacuum's that it may be a state of the vacuum.", "r²SCAN+rVV10": 4.07, "one-shot HSE06": 4.69, "HSE06": 4.59}], "agreement": {"margin": 0.05, "all methods": {"on_each_member's_sign": {"agree": 3, "disagree": 0}, "on_each_pair's_order": {"agree": 0, "disagree": 0, "too_close_to_tell": 3}}, "one-shot HSE06 against r²SCAN+rVV10": {"on_each_member's_sign": {"agree": 3, "disagree": 0}, "on_each_pair's_order": {"agree": 0, "disagree": 0, "too_close_to_tell": 3}, "mean_difference": 0.627, "mean_absolute_difference_as_percent_of_the_mean_size": 15.4, "mean_absolute_difference_in_changes_between_members_as_percent_of_their_mean_size": null}, "HSE06 against r²SCAN+rVV10": {"on_each_member's_sign": {"agree": 3, "disagree": 0}, "on_each_pair's_order": {"agree": 0, "disagree": 0, "too_close_to_tell": 3}, "mean_difference": 0.527, "mean_absolute_difference_as_percent_of_the_mean_size": 12.9, "mean_absolute_difference_in_changes_between_members_as_percent_of_their_mean_size": null}}}, {"quantity": "the crystal's ionisation energy through the film's faces, as their mean, in eV", "methods_and_checks": ["Single points, in VASP unless another code is named, on r²SCAN+rVV10 structures that the learned potential PET-MAD searched, at 0 K with static nuclei. One-shot HSE06 is HSE06's energy and levels on r²SCAN+rVV10's orbitals, without self-consistency. The crystals' ionisation energies in HSE06, one-shot or self-consistent, against 9 from photoemission on oxides and GaN: 7% off on average (our mark is 10%), and 3 are too large in size; the changes between them are 71% off (mark 50%), and 24 of 27 go the right way. This missed our marks. A search with twice the effort, from another seed, found a lower form, by over 0.02 J/m², in 3 of 34 films with an ending or moved ions that keep their phase. The largest gain was 0.09 J/m², or 8% of their mean surface energy. The records give the forms so found, but a film with no such start may have missed as much. With hydrogen on the faces, the levels depend on which of several nearly tied arrangements is lowest. In 33 of our first 94 watered films with several forms, those within 0.1 eV of each other differed by over 0.5 eV in the vacuum's step, and by up to 1.9 eV, or 30% of an ionisation energy. One-shot gaps are wider than self-consistent ones by 10% in TiO2, 32% in CeO2, and within 5% of them in our other compounds that had both."], "members": [{"member": "HfO2", "note": "The first empty level of the film lies so near the vacuum's that it may be a state of the vacuum.", "r²SCAN+rVV10": 4.44, "one-shot HSE06": 5.18, "HSE06": 5.1}, {"member": "ZrO2", "note": "The first empty level of the film lies so near the vacuum's that it may be a state of the vacuum.", "r²SCAN+rVV10": 4.49, "one-shot HSE06": 5.23, "HSE06": 5.14}, {"member": "Hf0.5Zr0.5O2", "note": "The first empty level of the film lies so near the vacuum's that it may be a state of the vacuum.", "r²SCAN+rVV10": 4.46, "one-shot HSE06": 5.19, "HSE06": 5.1}], "agreement": {"margin": 0.05, "all methods": {"on_each_member's_sign": {"agree": 3, "disagree": 0}, "on_each_pair's_order": {"agree": 0, "disagree": 0, "too_close_to_tell": 3}}, "one-shot HSE06 against r²SCAN+rVV10": {"on_each_member's_sign": {"agree": 3, "disagree": 0}, "on_each_pair's_order": {"agree": 0, "disagree": 0, "too_close_to_tell": 3}, "mean_difference": 0.737, "mean_absolute_difference_as_percent_of_the_mean_size": 16.5, "mean_absolute_difference_in_changes_between_members_as_percent_of_their_mean_size": null}, "HSE06 against r²SCAN+rVV10": {"on_each_member's_sign": {"agree": 3, "disagree": 0}, "on_each_pair's_order": {"agree": 0, "disagree": 0, "too_close_to_tell": 3}, "mean_difference": 0.65, "mean_absolute_difference_as_percent_of_the_mean_size": 14.6, "mean_absolute_difference_in_changes_between_members_as_percent_of_their_mean_size": null}}}, {"quantity": "the energy of the change from the bare film, against free NH3 at 0 K, in eV for each (NH3 taken up)", "methods_and_checks": ["Single points, in VASP unless another code is named, on r²SCAN+rVV10 structures that the learned potential PET-MAD searched, at 0 K with static nuclei. One-shot HSE06 is HSE06's energy and levels on r²SCAN+rVV10's orbitals, without self-consistency. r²SCAN+rVV10's adsorption energies of water, with no vibrations, against 10 heats measured on oxides' powders: 39% off on average (our mark is 25%), and 10 are too large in size; the changes between them are 59% off (mark 50%), and 26 of 33 go the right way. This missed our marks. r²SCAN+rVV10's adsorption energies of water and ammonia, with no vibrations, against 6 from thermal desorption off single faces of TiO2 and MgO: 24% off on average (our mark is 25%), and 5 are too large in size; the changes between them are 40% off (mark 50%), and 6 of 6 go the right way. This met our marks. r²SCAN+rVV10's surface energies with water, against 7 measured on powders: 62% off on average (our mark is 25%), and 0 are too large in size; the changes between them are 92% off (mark 50%), and 13 of 17 go the right way. This missed our marks. A search with twice the effort, from another seed, found a lower form, by over 0.02 J/m², in 3 of 34 films with an ending or moved ions that keep their phase. The largest gain was 0.09 J/m², or 8% of their mean surface energy. The records give the forms so found, but a film with no such start may have missed as much."], "members": [{"member": "HfO2", "note": "The first empty level of the film lies so near the vacuum's that it may be a state of the vacuum.", "r²SCAN+rVV10": -1.426, "r²SCAN": -1.227, "PBEsol": -1.228, "LDA": -1.651, "one-shot HSE06": -1.015, "HSE06": -1.018}, {"member": "ZrO2", "note": "The first empty level of the film lies so near the vacuum's that it may be a state of the vacuum.", "r²SCAN+rVV10": -1.289, "r²SCAN": -1.099, "PBEsol": -1.095, "LDA": -1.507, "one-shot HSE06": -0.907, "HSE06": -0.91}, {"member": "Hf0.5Zr0.5O2", "note": "The first empty level of the film lies so near the vacuum's that it may be a state of the vacuum.", "r²SCAN+rVV10": -1.35, "r²SCAN": -1.155, "PBEsol": -1.155, "LDA": -1.574, "one-shot HSE06": -0.955, "HSE06": -0.958}], "agreement": {"margin": 0.03, "all methods": {"on_each_member's_sign": {"agree": 3, "disagree": 0}, "on_each_pair's_order": {"agree": 3, "disagree": 0}}, "r²SCAN against r²SCAN+rVV10": {"on_each_member's_sign": {"agree": 3, "disagree": 0}, "on_each_pair's_order": {"agree": 3, "disagree": 0}, "mean_difference": 0.195, "mean_absolute_difference_as_percent_of_the_mean_size": 14.4, "mean_absolute_difference_in_changes_between_members_as_percent_of_their_mean_size": 6.6}, "PBEsol against r²SCAN+rVV10": {"on_each_member's_sign": {"agree": 3, "disagree": 0}, "on_each_pair's_order": {"agree": 3, "disagree": 0}, "mean_difference": 0.196, "mean_absolute_difference_as_percent_of_the_mean_size": 14.4, "mean_absolute_difference_in_changes_between_members_as_percent_of_their_mean_size": 2.9}, "LDA against r²SCAN+rVV10": {"on_each_member's_sign": {"agree": 3, "disagree": 0}, "on_each_pair's_order": {"agree": 3, "disagree": 0}, "mean_difference": -0.222, "mean_absolute_difference_as_percent_of_the_mean_size": 16.4, "mean_absolute_difference_in_changes_between_members_as_percent_of_their_mean_size": 5.1}, "one-shot HSE06 against r²SCAN+rVV10": {"on_each_member's_sign": {"agree": 3, "disagree": 0}, "on_each_pair's_order": {"agree": 3, "disagree": 0}, "mean_difference": 0.396, "mean_absolute_difference_as_percent_of_the_mean_size": 29.2, "mean_absolute_difference_in_changes_between_members_as_percent_of_their_mean_size": 21.2}, "HSE06 against r²SCAN+rVV10": {"on_each_member's_sign": {"agree": 3, "disagree": 0}, "on_each_pair's_order": {"agree": 3, "disagree": 0}, "mean_difference": 0.393, "mean_absolute_difference_as_percent_of_the_mean_size": 29.0, "mean_absolute_difference_in_changes_between_members_as_percent_of_their_mean_size": 21.2}}}, {"quantity": "the mean surface stress, in N/m", "methods_and_checks": ["Single points, in VASP unless another code is named, on r²SCAN+rVV10 structures that the learned potential PET-MAD searched, at 0 K with static nuclei. One-shot HSE06 is HSE06's energy and levels on r²SCAN+rVV10's orbitals, without self-consistency. It hasn't been checked against measurements. A search with twice the effort, from another seed, found a lower form, by over 0.02 J/m², in 3 of 34 films with an ending or moved ions that keep their phase. The largest gain was 0.09 J/m², or 8% of their mean surface energy. The records give the forms so found, but a film with no such start may have missed as much."], "members": [{"member": "HfO2", "note": "The first empty level of the film lies so near the vacuum's that it may be a state of the vacuum.", "r²SCAN+rVV10": -0.09}, {"member": "ZrO2", "note": "The first empty level of the film lies so near the vacuum's that it may be a state of the vacuum.", "r²SCAN+rVV10": -0.01}, {"member": "Hf0.5Zr0.5O2", "note": "The first empty level of the film lies so near the vacuum's that it may be a state of the vacuum.", "r²SCAN+rVV10": -0.08}]}]}